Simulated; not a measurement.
{"formula": "ScFeC2", "space_group": "Amm2", "property": "magnetocrystalline anisotropy and orbital moments", "method": {"name": "r²SCAN with spin–orbit coupling, in the projected form, by second variation, summed by tetrahedra", "program": "dft", "known_error": "On 20 ferromagnetic metals in our tests, given their measured structures and orders, it had the measured easy direction for 16 and the anisotropy constant within a factor of two for 10, but another order can reverse its sign. r²SCAN has no unique form for spins that can tilt. On 60 random magnets with small cells, in the DFT code but with smearing, older PAW data and coarser k-meshes, the spin–orbit part in its multicollinear form, which we trust less, differed from the projected form's by a median of 21%, and had the other sign for 6. In the projected form, second variation came within 10% of self-consistent runs for 56 of the 58 of those that had both."}, "notes": ["The anisotropy is for 0 K, and includes the dipolar energy. We haven't tested the orbital moments against measurements.", "The remaining notes are on the crystal's structure and ground state.", "r²SCAN puts the magnetic metals Cr, Fe and Co too low in energy beside many of their compounds, so one that has been made can seem unstable, most of all where that element is among its competing phases.", "r²SCAN can give a metal moments that are too large, or that the real one lacks, and can choose the wrong order."], "caution": "The crystal's structure or ground state is in some doubt; see the notes after the results.", "values": {"anisotropy_constant_MJ_per_m3": 0.16, "anisotropy_energy_meV_per_magnetic_atom": 0.043, "easy_axis": "a", "hard_axis": "b", "direction_is_clear_of_the_k_point_error": true, "orbital_moments_μB": {"spins along a": {"Sc": 0.0, "Fe": 0.022}, "spins along c": {"Sc": -0.005, "Fe": 0.035}}}, "structure": {"cell": {"a": 3.234, "b": 4.464, "c": 5.896}, "sites": [["Sc", "2a", 0, 0, 0], ["Fe", "2b", 0.5, 0, 0.4083], ["C", "4e", 0.5, 0.157, 0.7151]], "relaxed_in": "r²SCAN", "starting_structure": "a calculated one from the Alexandria database"}, "ground_state": {"method": "r²SCAN", "program": "dft", "energy_above_hull_meV_per_atom": 74, "magnetic_order": "antiferromagnetic"}, "notes_on_the_results": {"notes": ["In the calculated order, spins are parallel out to 3.23 Å, and opposed in all of the Fe–Fe pairs at 3.70 Å and in none at 4.46 Å. The real crystal's pattern can be another.", "Spin–orbit coupling is added to the collinear state by second variation. In r²SCAN the spin moments within atomic spheres are Sc ±0.05, Fe ±1.69 μB.", "The easiest direction is a. Spins along c cost 0.043 meV per magnetic atom more, and along b, the hardest, 0.391. The barrier between the first two is K = 0.162 MJ/m³, to within about 0.018 from the k-points and how they are summed.", "In meV per magnetic atom, the energy along c less that along a is made of +0.0228 from spin–orbit coupling in second variation with smearing, +0.0005 from removing the smearing and +0.0196 from the dipolar fields between the atoms (without a sample's shape). Half the change in each element's spin–orbit energy is Sc +0.0066, Fe +0.0132, C +0.0028. That splits what two elements cause together equally between them, and would add up to the first part if second order were exact.", "Orbital moments are means over a site's atoms, projected on orthogonalised (Löwdin) atomic orbitals, in second variation, and positive where parallel to the atom's spin.", "The dipolar part is summed over the spin density of the run without spin–orbit coupling. It leaves out each atom's field on itself, taking an atom to be all the points that lie nearest to it. With touching spheres as the atoms, it would be +0.0245 meV per magnetic atom, in place of +0.0196.", "In its projected form, r²SCAN sees the spin density only along the direction that is being tested, so a tilt of the spins away from that direction has no exchange field.", "The finest k-mesh has 4,000 points. The directions' energies are summed on it by tetrahedra, which have no smearing but converge more slowly with the k-mesh. The density, the spin and orbital moments and the elements' shares have a Gaussian smearing of 0.1 eV. The PAW data and the cutoff, of 561 eV, are the defaults of the DFT code.", "The remaining notes are on the crystal's structure and ground state.", "Another structure of this formula, one from the Materials Project in space group P4/nmm, lies 35 meV per atom below the crystal."]}, "run_times": {"this_property": ["r²SCAN single point (8 atoms, 500 k-points, spin-polarised): 23 s on 4 vCPUs (Intel Xeon).", "NumPy and SciPy, dipolar sum over the spin density: 3 s on 4 vCPUs (Intel Xeon).", "r²SCAN single point with force-theorem magnetic anisotropy, continued from the converged state (8 atoms, 500 k-points, 4,000-point k-mesh for the non-self-consistent bands, spin-polarised): 5.1 min on 4 vCPUs (Intel Xeon).", "Together these used 22 vCPU-minutes."]}}